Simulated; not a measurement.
{"series": "Ions by the loss of F from RuHₙF, in the gas", "what_changes": "the number of H ligands, n", "about": "These values are gathered from the members' own records, and the series may have further members that aren't given here. A pair of members is compared in the methods that have both. The methods disagree on it if two put it in opposite orders, each by more than any stated margin, and it's otherwise too close to tell if one is within that margin. Signs are counted likewise. A percentage is null where the mean size is within the margin. Agreement between methods doesn't show that they're right.", "quantities": [{"quantity": "the threshold at 0 K of dissociative attachment, with the electron on what is lost, in eV", "methods_and_checks": ["A threshold is the least energy that an electron has to bring for the parts at rest, with no barrier or resonance calculated, and a negative one means that the step gives out energy. Single points in PySCF, in a triple-zeta basis with diffuse functions (quadruple zeta for CCSD(T)), on ωB97X-D3(BJ) structures, with a shared spin–orbit shift and, unless the value is vertical, zero-point energy. A member may never have been made. Each ion has the lowest form that any start reached. Other isomers weren't searched for, and may lie lower. Thresholds of attachment aren't checked against measurements."], "members": [{"member": "e⁻ + RuF → Ru + F⁻", "note": "The spin–orbit shift, which is only rough for a transition metal's ions, is 0.17 eV for this value. One determinant may give only part of the spin–orbit lowering of the free Ru, so thresholds that produce it may be too high.", "ωB97M-V": 1.22, "PBE0-D3(BJ)": 0.98, "r²SCAN-D4": 1.09, "B2GP-PLYP-D3(BJ)": 0.91, "CCSD(T)": 0.92}, {"member": "e⁻ + RuHF → RuH + F⁻", "note": "The triplet of RuHF lies too close to its quintet to be sure of its spin.", "ωB97M-V": 1.03, "PBE0-D3(BJ)": 1.08, "r²SCAN-D4": 1.25, "B2GP-PLYP-D3(BJ)": 1.01, "CCSD(T)": 1.15}, {"member": "e⁻ + RuH2F → RuH2 + F⁻", "note": "The methods disagree on the spin of RuH2F: in CCSD(T) the quartet, at the anion's structure, is 0.06 eV below the relaxed doublet that is given, in electronic energy. One start of RuH2F rearranged or fell apart, and ended 0.3 eV lower in the search's def2-SVP. The values are for the intact form.", "ωB97M-V": 0.86, "PBE0-D3(BJ)": 0.84, "r²SCAN-D4": 1.07, "B2GP-PLYP-D3(BJ)": 0.75, "CCSD(T)": 0.82}], "agreement": {"margin": 0.05, "all methods": {"on_each_member's_sign": {"agree": 3, "disagree": 0}, "on_each_pair's_order": {"agree": 1, "disagree": 1, "too_close_to_tell": 1}}, "PBE0-D3(BJ) against ωB97M-V": {"on_each_member's_sign": {"agree": 3, "disagree": 0}, "on_each_pair's_order": {"agree": 2, "disagree": 1}, "mean_difference": -0.07, "mean_absolute_difference_as_percent_of_the_mean_size": 10.0, "mean_absolute_difference_in_changes_between_members_as_percent_of_their_mean_size": 80.6}, "r²SCAN-D4 against ωB97M-V": {"on_each_member's_sign": {"agree": 3, "disagree": 0}, "on_each_pair's_order": {"agree": 1, "disagree": 1, "too_close_to_tell": 1}, "mean_difference": 0.1, "mean_absolute_difference_as_percent_of_the_mean_size": 18.0, "mean_absolute_difference_in_changes_between_members_as_percent_of_their_mean_size": 97.2}, "B2GP-PLYP-D3(BJ) against ωB97M-V": {"on_each_member's_sign": {"agree": 3, "disagree": 0}, "on_each_pair's_order": {"agree": 2, "disagree": 1}, "mean_difference": -0.147, "mean_absolute_difference_as_percent_of_the_mean_size": 14.1, "mean_absolute_difference_in_changes_between_members_as_percent_of_their_mean_size": 80.6}, "CCSD(T) against ωB97M-V": {"on_each_member's_sign": {"agree": 3, "disagree": 0}, "on_each_pair's_order": {"agree": 2, "disagree": 1}, "mean_difference": -0.0733, "mean_absolute_difference_as_percent_of_the_mean_size": 14.8, "mean_absolute_difference_in_changes_between_members_as_percent_of_their_mean_size": 116.7}}}, {"quantity": "the threshold at 0 K of dissociative ionisation, in eV", "methods_and_checks": ["A threshold is the least energy that an electron has to bring for the parts at rest, with no barrier or resonance calculated, and a negative one means that the step gives out energy. Single points in PySCF, in a triple-zeta basis with diffuse functions (quadruple zeta for CCSD(T)), on ωB97X-D3(BJ) structures, with a shared spin–orbit shift and, unless the value is vertical, zero-point energy. A member may never have been made. Each ion has the lowest form that any start reached. Other isomers weren't searched for, and may lie lower. The check that follows covers only the members that are marked as within it. On 16 measured thresholds of dissociative ionisation (of halomethanes, three hydrides and three carbonyls), ωB97M-V is off by a mean of 0.25 eV (2.1%), which passes the limit of 3% that was set beforehand, as do its trends."], "members": [{"member": "e⁻ + RuF → Ru⁺ + F + 2 e⁻", "note": "One determinant may give only part of the spin–orbit lowering of the free Ru⁺, so thresholds that produce it may be too high.", "ωB97M-V": 11.44, "PBE0-D3(BJ)": 11.51, "r²SCAN-D4": 11.89, "B2GP-PLYP-D3(BJ)": 11.42, "CCSD(T)": 11.47}, {"member": "e⁻ + RuHF → RuH⁺ + F + 2 e⁻", "note": "The methods disagree on the spin of RuH⁺: the triplet is lower in ωB97M-V, by up to 0.20 eV. The relaxed RuH⁺ is taken as the quintet in every method. The triplet of RuHF lies too close to its quintet to be sure of its spin.", "ωB97M-V": 12.6, "PBE0-D3(BJ)": 12.57, "r²SCAN-D4": 12.86, "B2GP-PLYP-D3(BJ)": 12.56, "CCSD(T)": 12.65}, {"member": "e⁻ + RuH2F → RuH2⁺ (rearranged) + F + 2 e⁻", "note": "The methods disagree on the spin of RuH2F: in CCSD(T) the quartet, at the anion's structure, is 0.06 eV below the relaxed doublet that is given, in electronic energy. RuH2⁺ has 1 new H–H contact at a bonding distance (0.82 Å). So this value isn't comparable with an intact ion's. One start of RuH2F rearranged or fell apart, and ended 0.3 eV lower in the search's def2-SVP. The values are for the intact form.", "ωB97M-V": 11.51, "PBE0-D3(BJ)": 11.51, "r²SCAN-D4": 12.04, "B2GP-PLYP-D3(BJ)": 11.45, "CCSD(T)": 11.58}], "agreement": {"margin": 0.05, "all methods": {"on_each_member's_sign": {"agree": 3, "disagree": 0}, "on_each_pair's_order": {"agree": 2, "disagree": 0, "too_close_to_tell": 1}}, "PBE0-D3(BJ) against ωB97M-V": {"on_each_member's_sign": {"agree": 3, "disagree": 0}, "on_each_pair's_order": {"agree": 2, "disagree": 0, "too_close_to_tell": 1}, "mean_difference": 0.0133, "mean_absolute_difference_as_percent_of_the_mean_size": 0.3, "mean_absolute_difference_in_changes_between_members_as_percent_of_their_mean_size": 8.6}, "r²SCAN-D4 against ωB97M-V": {"on_each_member's_sign": {"agree": 3, "disagree": 0}, "on_each_pair's_order": {"agree": 3, "disagree": 0}, "mean_difference": 0.413, "mean_absolute_difference_as_percent_of_the_mean_size": 3.5, "mean_absolute_difference_in_changes_between_members_as_percent_of_their_mean_size": 23.3}, "B2GP-PLYP-D3(BJ) against ωB97M-V": {"on_each_member's_sign": {"agree": 3, "disagree": 0}, "on_each_pair's_order": {"agree": 2, "disagree": 0, "too_close_to_tell": 1}, "mean_difference": -0.04, "mean_absolute_difference_as_percent_of_the_mean_size": 0.3, "mean_absolute_difference_in_changes_between_members_as_percent_of_their_mean_size": 3.4}, "CCSD(T) against ωB97M-V": {"on_each_member's_sign": {"agree": 3, "disagree": 0}, "on_each_pair's_order": {"agree": 3, "disagree": 0}, "mean_difference": 0.05, "mean_absolute_difference_as_percent_of_the_mean_size": 0.4, "mean_absolute_difference_in_changes_between_members_as_percent_of_their_mean_size": 3.4}}}, {"quantity": "the threshold at 0 K of dissociative attachment, with the electron on what remains, in eV", "methods_and_checks": ["A threshold is the least energy that an electron has to bring for the parts at rest, with no barrier or resonance calculated, and a negative one means that the step gives out energy. Single points in PySCF, in a triple-zeta basis with diffuse functions (quadruple zeta for CCSD(T)), on ωB97X-D3(BJ) structures, with a shared spin–orbit shift and, unless the value is vertical, zero-point energy. A member may never have been made. Each ion has the lowest form that any start reached. Other isomers weren't searched for, and may lie lower. Thresholds of attachment aren't checked against measurements."], "members": [{"member": "e⁻ + RuF → Ru⁻ + F", "note": "ωB97M-V is 0.37 eV from CCSD(T) for this value, so the main value is unsure. The spin–orbit shift, which is only rough for a transition metal's ions, is 0.16 eV for this value. Its own record has more doubts.", "ωB97M-V": 3.61, "PBE0-D3(BJ)": 3.42, "r²SCAN-D4": 3.54, "B2GP-PLYP-D3(BJ)": 3.41, "CCSD(T)": 3.23}, {"member": "e⁻ + RuHF → RuH⁻ + F", "note": "The triplet of RuHF lies too close to its quintet to be sure of its spin. In ωB97M-V, RuH⁻ is a mixture of spins (⟨S²⟩ is 2.32, against 2.00 for a pure triplet), and no energy is corrected for that.", "ωB97M-V": 3.71, "PBE0-D3(BJ)": 3.7, "r²SCAN-D4": 3.83, "B2GP-PLYP-D3(BJ)": 3.86, "CCSD(T)": 3.76}, {"member": "e⁻ + RuH2F → RuH2⁻ + F", "note": "The methods disagree on the spin of RuH2F: in CCSD(T) the quartet, at the anion's structure, is 0.06 eV below the relaxed doublet that is given, in electronic energy. One start of RuH2F rearranged or fell apart, and ended 0.3 eV lower in the search's def2-SVP. The values are for the intact form.", "ωB97M-V": 3.14, "PBE0-D3(BJ)": 3.19, "r²SCAN-D4": 3.5, "B2GP-PLYP-D3(BJ)": 3.12, "CCSD(T)": 3.1}], "agreement": {"margin": 0.05, "all methods": {"on_each_member's_sign": {"agree": 3, "disagree": 0}, "on_each_pair's_order": {"agree": 2, "disagree": 0, "too_close_to_tell": 1}}, "PBE0-D3(BJ) against ωB97M-V": {"on_each_member's_sign": {"agree": 3, "disagree": 0}, "on_each_pair's_order": {"agree": 3, "disagree": 0}, "mean_difference": -0.05, "mean_absolute_difference_as_percent_of_the_mean_size": 2.4, "mean_absolute_difference_in_changes_between_members_as_percent_of_their_mean_size": 42.1}, "r²SCAN-D4 against ωB97M-V": {"on_each_member's_sign": {"agree": 3, "disagree": 0}, "on_each_pair's_order": {"agree": 2, "disagree": 0, "too_close_to_tell": 1}, "mean_difference": 0.137, "mean_absolute_difference_as_percent_of_the_mean_size": 5.3, "mean_absolute_difference_in_changes_between_members_as_percent_of_their_mean_size": 75.4}, "B2GP-PLYP-D3(BJ) against ωB97M-V": {"on_each_member's_sign": {"agree": 3, "disagree": 0}, "on_each_pair's_order": {"agree": 3, "disagree": 0}, "mean_difference": -0.0233, "mean_absolute_difference_as_percent_of_the_mean_size": 3.5, "mean_absolute_difference_in_changes_between_members_as_percent_of_their_mean_size": 61.4}, "CCSD(T) against ωB97M-V": {"on_each_member's_sign": {"agree": 3, "disagree": 0}, "on_each_pair's_order": {"agree": 3, "disagree": 0}, "mean_difference": -0.123, "mean_absolute_difference_as_percent_of_the_mean_size": 4.5, "mean_absolute_difference_in_changes_between_members_as_percent_of_their_mean_size": 75.4}}}]}